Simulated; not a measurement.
{"material": "amorphous Si₆₀Al₃₄Na₆ oxide", "family": "silicate glasses and oxynitrides", "design": {"base": "Si", "second": "Na", "second_percent": 6, "third": "Al", "third_percent": 34, "fourth": null, "fourth_percent": 0, "nitrogen": 0}, "nominal_atomic_percent": {"Al": 12.41, "Na": 2.19, "O": 63.5, "Si": 21.9}, "method": "One cell of this glass, which learned potentials quenched from the melt and DFT then relaxed. One cell's values scatter about the glass's. Springs kept the hot anions from pairing. So fast a quench leaves more disorder than a real glass has, and the composition may really crystallise or unmix. VASP then calculated the cells in r²SCAN+rVV10 at one k-point, without spin. A cell counts as relaxed if no force is over 0.15 eV/Å. A learned potential proposes how the ions follow a strain or a field, and directions in which it slides are pinned. That can leave one cell's modulus a fifth too high. The moduli are Voigt's averages, an upper bound. Neighbours are counted within 1.32 times the cation's usual distance to its three nearest anions, and their means are over the cations. The mean bond length averages each kind of bond's median. The formation energy is from the elements' crystals and molecules, whose runs had their own cutoff and k-meshes, with no correction. The electrons' responses are plain r²SCAN's. The spectrum is of independent electrons on a finer mesh, with the empty bands raised by HSE06's shift. Tauc's line is fitted where α is 30,000 to 200,000 per cm, and no gap is given where it ends well below the cells' lowest transitions. The index is at 633 nm, from ε∞ in a finite field, with that spectrum's dispersion.", "check_against_measurements": {"summary": "Against measurements on dense films and bulk glasses of oxides and oxynitrides, this method's mean error, and its root-mean-square error in a change, were: density 1% low and 5% (45 cases); Young's modulus 18% low and 21% (29 cases); index 1% high and 3% (34 cases); dielectric constant κ 3% low and 37% (76 cases); Tauc gap 13% low and 23% (31 cases, and 1 with no value). Over amorphous materials of all sorts, they were 1% high and 2% for 50 bond lengths, and 1% high and 13% for 53 coordination numbers. No formation energy or thermal conductivity was compared.", "properties": {"density": {"bar": "met", "least_change_taken_as_resolved": "12%"}, "Young's modulus": {"bar": "missed, with an error in a change of 21% (23% among films), against a bar of 11% and 64% for predicting no change", "least_change_taken_as_resolved": "26%"}, "refractive index": {"bar": "missed, with an error in a change of 4.1% among films, against a bar of 3.5% and 19% for predicting no change", "least_change_taken_as_resolved": "7%"}, "dielectric constant κ": {"bar": "missed, with an error in a change of 37% (45% among films), against a bar of 15% and 90% for predicting no change", "least_change_taken_as_resolved": "57%"}, "Tauc gap": {"bar": "missed, with an error in a change of 23%, against a bar of 9% and 39% for predicting no change", "least_change_taken_as_resolved": "26%"}, "mean bond length": {"bar": "missed, with an error in a change of 2.7% among films, against a bar of 2% and 22% for predicting no change", "least_change_taken_as_resolved": "4%"}, "mean coordination number": {"bar": "missed, with an error in a change of 13% (15% among films), against a bar of 10% and 69% for predicting no change", "least_change_taken_as_resolved": "17%"}}}, "atoms_in_the_cell": {"Al": 12, "Na": 2, "O": 61, "Si": 21}, "density_g_per_cm3": 2.213, "youngs_modulus_gpa": 66.197, "mean_coordination": 4.057, "mean_bond_length_angstrom": 1.726, "formation_energy_ev_per_atom": -3.003, "static_dielectric_constant": 4.369, "refractive_index": 1.469, "tauc_gap_ev": 6.587, "bulk_modulus_gpa": 38.161, "shear_modulus_gpa": 27.334, "electronic_dielectric_constant": 2.133, "hse06_gap_between_levels_at_gamma_ev": 6.026, "failures": [], "structure_from_the_learned_potential": {"cubic_cell_side_angstrom": 11.339, "positions_angstrom": {"Al": [[5.1, 0.523, 3.291], [3.69, 8.57, 9.539], [5.243, 0.981, 0.185], [4.002, 1.887, 8.293], [8.912, 6.022, 10.37], [9.256, 2.414, 0.987], [9.56, 7.278, 5.308], [2.745, 10.622, 2.141], [8.662, 9.013, 3.28], [10.253, 3.43, 9.956], [9.855, 5.188, 7.465], [1.449, 8.462, 5.665]], "Na": [[2.971, 1.223, 5.45], [10.232, 10.184, 1.002]], "O": [[2.744, 4.141, 3.226], [6.593, 10.602, 5.919], [7.413, 1.68, 6.596], [6.279, 4.114, 6.538], [0.131, 0.075, 8.304], [7.623, 4.855, 10.686], [4.263, 3.599, 8.226], [8.841, 3.839, 7.173], [4.723, 5.635, 4.117], [3.153, 8.96, 1.849], [5.638, 4.311, 2.041], [4.705, 6.748, 1.815], [6.918, 2.995, 8.771], [3.634, 7.615, 10.93], [7.841, 2.732, 1.913], [9.972, 10.1, 3.447], [8.208, 8.642, 5.051], [2.23, 5.717, 5.22], [7.09, 6.204, 2.987], [4.254, 1.165, 9.959], [2.31, 1.548, 7.929], [1.592, 0.887, 10.351], [6.166, 2.714, 11.254], [9.415, 7.404, 3.316], [0.921, 9.052, 7.222], [5.721, 8.064, 5.806], [0.067, 2.563, 9.11], [0.086, 5.027, 6.785], [9.415, 4.913, 2.423], [9.411, 6.992, 7.151], [5.652, 1.361, 4.672], [0.083, 0.788, 4.034], [9.924, 9.349, 8.366], [0.915, 2.563, 2.358], [8.888, 5.679, 4.958], [4.897, 0.962, 7.133], [4.445, 5.956, 6.877], [5.306, 1.706, 1.902], [0.285, 4.436, 4.222], [4.422, 8.208, 8.094], [10.226, 1.132, 1.565], [10.407, 3.727, 0.41], [7.51, 8.787, 7.571], [8.041, 9.357, 1.688], [10.032, 6.358, 0.327], [8.749, 2.479, 10.54], [3.106, 8.065, 5.8], [6.589, 11.228, 0.267], [10.453, 10.554, 6.029], [1.109, 11.182, 1.794], [5.59, 8.892, 0.696], [0.097, 7.121, 5.237], [6.041, 10.497, 2.787], [3.013, 10.114, 9.708], [3.829, 3.719, 5.648], [1.059, 9.681, 4.489], [9.924, 5.016, 9.26], [3.634, 0.071, 0.657], [8.494, 7.475, 9.598], [3.426, 0.167, 3.448], [0.694, 5.161, 1.798]], "Si": [[1.163, 4.05, 2.903], [6.581, 10.003, 1.348], [6.306, 2.953, 1.6], [6.951, 9.057, 6.087], [7.411, 3.173, 7.206], [11.076, 10.093, 7.48], [4.716, 4.368, 6.905], [3.399, 4.824, 4.545], [1.014, 1.303, 8.855], [8.636, 5.944, 3.393], [11.073, 10.597, 4.513], [6.127, 0.815, 6.098], [8.837, 8.168, 8.223], [4.213, 8.08, 1.03], [4.381, 7.57, 6.619], [5.548, 5.771, 2.735], [0.276, 1.071, 2.429], [7.336, 3.343, 10.251], [10.514, 5.165, 1.247], [0.636, 5.525, 5.39], [3.007, 0.147, 10.488]]}}, "structure_relaxed_by_dft": {"cubic_cell_side_angstrom": 11.324, "positions_angstrom": {"Al": [[5.087, 0.522, 3.288], [3.678, 8.563, 9.519], [5.232, 0.98, 0.181], [4.007, 1.889, 8.29], [8.882, 6.021, 10.373], [9.24, 2.416, 0.993], [9.546, 7.268, 5.303], [2.737, 10.605, 2.145], [8.659, 8.991, 3.266], [10.234, 3.431, 9.942], [9.844, 5.197, 7.474], [1.453, 8.443, 5.647]], "Na": [[2.974, 1.235, 5.448], [10.25, 10.149, 1.016]], "O": [[2.744, 4.132, 3.227], [6.574, 10.591, 5.896], [7.428, 1.678, 6.573], [6.275, 4.104, 6.532], [0.149, 0.066, 8.289], [7.603, 4.843, 10.68], [4.266, 3.6, 8.231], [8.834, 3.849, 7.179], [4.717, 5.634, 4.116], [3.144, 8.945, 1.85], [5.609, 4.302, 2.035], [4.709, 6.748, 1.808], [6.908, 2.972, 8.758], [3.614, 7.602, 10.904], [7.82, 2.728, 1.908], [9.974, 10.07, 3.434], [8.205, 8.632, 5.04], [2.228, 5.701, 5.229], [7.082, 6.184, 2.986], [4.249, 1.157, 9.943], [2.317, 1.552, 7.919], [1.587, 0.9, 10.342], [6.143, 2.704, 11.238], [9.404, 7.382, 3.311], [0.929, 9.027, 7.208], [5.725, 8.047, 5.785], [0.053, 2.561, 9.082], [0.086, 5.032, 6.793], [9.411, 4.888, 2.429], [9.396, 6.989, 7.144], [5.658, 1.374, 4.652], [0.084, 0.79, 4.035], [9.918, 9.33, 8.362], [0.905, 2.565, 2.345], [8.882, 5.662, 4.962], [4.908, 0.985, 7.12], [4.448, 5.954, 6.875], [5.286, 1.695, 1.9], [0.286, 4.426, 4.223], [4.414, 8.223, 8.069], [10.201, 1.127, 1.57], [10.394, 3.726, 0.407], [7.503, 8.795, 7.555], [8.026, 9.335, 1.684], [10.006, 6.358, 0.341], [8.736, 2.476, 10.532], [3.11, 8.043, 5.769], [6.584, 11.219, 0.259], [10.439, 10.523, 6.02], [1.104, 11.169, 1.792], [5.574, 8.887, 0.673], [0.097, 7.116, 5.225], [6.02, 10.483, 2.772], [2.997, 10.102, 9.692], [3.83, 3.71, 5.65], [1.074, 9.674, 4.481], [9.902, 5.023, 9.264], [3.625, 0.066, 0.659], [8.457, 7.463, 9.588], [3.416, 0.166, 3.453], [0.7, 5.167, 1.798]], "Si": [[1.163, 4.047, 2.899], [6.571, 9.99, 1.334], [6.282, 2.945, 1.599], [6.947, 9.051, 6.069], [7.413, 3.166, 7.199], [11.067, 10.069, 7.472], [4.715, 4.366, 6.905], [3.398, 4.816, 4.546], [1.014, 1.307, 8.84], [8.626, 5.919, 3.395], [11.066, 10.58, 4.505], [6.133, 0.825, 6.079], [8.818, 8.161, 8.218], [4.202, 8.069, 1.017], [4.383, 7.565, 6.6], [5.538, 5.763, 2.73], [0.269, 1.073, 2.427], [7.318, 3.33, 10.24], [10.503, 5.161, 1.249], [0.633, 5.517, 5.39], [2.997, 0.15, 10.477]]}}, "run_times": ["melt and quench on the learned potential PET-MAD-S 1.6 (with VASP's single points, to correct its pressure), 6 runs (96 to 103 atoms): 2,847 to 5,364 s each on 4 vCPUs (AMD EPYC, Intel Xeon).", "r²SCAN+rVV10 relaxation in VASP, 6 runs (96 to 103 atoms): 408 to 858 s each on 16 vCPUs (AMD EPYC, Intel Xeon).", "r²SCAN response to a field in VASP, 4 runs (96 to 99 atoms): 804 to 1,658 s each on 16 vCPUs (AMD EPYC, Intel Xeon).", "r²SCAN+rVV10 force constants in VASP, 4 runs (96 to 99 atoms): 653 to 2,491 s each on 16 vCPUs (AMD EPYC, Intel Xeon).", "r²SCAN+rVV10 elastic constants in VASP, 6 runs (96 to 103 atoms): 1,781 to 2,456 s each on 16 vCPUs (AMD EPYC).", "HSE06 levels in VASP, 4 runs (96 to 99 atoms): 117 to 252 s each on 16 vCPUs (AMD EPYC, Intel Xeon).", "r²SCAN optical spectrum in VASP, 4 runs (96 to 99 atoms): 445 to 656 s each on 16 vCPUs (AMD EPYC, Intel Xeon).", "r²SCAN response to a field in VASP (again, by damped steps, as the Born charges had missed their sum rule), 2 runs (96 atoms): 698 to 1,659 s each on 16 vCPUs (Intel Xeon)."]}